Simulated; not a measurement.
{"fragment": "MoH((CH3)3CN)2Cl", "formula": "MoC8H19N2Cl", "face": "Mo(110)", "about": "Part of a network of reactions for the thermal atomic layer deposition of Mo on itself. The slab was cut from the crystal at rev-vdW-DF2's lattice (a = 3.149 Å), and is 6.7 Å thick, with its lowest 50% of atoms held. In rev-vdW-DF2's tests of this slab with Cl, CO and an adatom, a finer k-mesh than the energies' moved an energy of adsorption by up to 0.03 eV (1.5%), a wider cell (where the site was the same) by 0.02 eV (0.8%), and more held layers by 0.02 eV (0.9%), where the percentages are of those energies' mean size. ", "method": "Plane-wave PAW DFT. rev-vdW-DF2 made the structures and vibrations, from starts that learned potentials proposed, and r²SCAN+rVV10, optB88-vdW and RPBE are single points on those structures. optB88-vdW is close kin to rev-vdW-DF2, so their agreement shows little, and RPBE has no dispersion, so it binds large fragments too weakly. A star marks what is adsorbed. Each fragment is alone in its cell on a clean face, where a film that grows is crowded and rough. Energies are electronic, with no zero-point energy unless they say so. The slab is Mo100, with its lowest 50 atoms held, in a cell of 1.75 nm² by 25 Å, with a dipole correction. Its k-mesh is 2×2 shifted for structures and 3×3 for energies, which are extrapolated from a Gaussian smearing of 0.2 eV. Each energy had a search for lower electronic states. rev-vdW-DF2's also tested for a magnet, and the other methods have spin only where it found one. Free molecules and solids were relaxed in rev-vdW-DF2 too, in cells and meshes of their own, and each method has one cutoff for them and the slab. Atoms count as bonded within 1.22 times the sum of their covalent radii plus 0.1 Å, and hollows of different stacking aren't told apart. Wavenumbers are with the slab held still, so by the reduced mass the stretch of a bond to one of its atoms is too low, by up to about half where that atom is much the lighter.", "search": "The learned potential PET-MAD relaxed 112 starts, which were made by docking it at random sites. It then tried 96 changes to the lowest. Another learned potential relaxed 144 more starts. DFT relaxed 3 of the proposed structures.", "known_errors": ["Against 9 binding energies of H, O and small molecules on Ru, Rh and Ir, derived from measurements, the mean absolute error was 0.33 eV (29% of the mean size) in rev-vdW-DF2, 0.49 (43%) in r²SCAN+rVV10, 0.33 (29%) in optB88-vdW and 0.29 (25%) in RPBE. In rev-vdW-DF2, all of them were too strong. RPBE's error is mostly that of NH₃ and two alkanes, which it binds too weakly or not at all. In rev-vdW-DF2, 7 differences between them of over 0.2 eV (0.61 on average) were 25% off, and 100% had the right sign. So rev-vdW-DF2 missed our pass mark (0.2 eV and 25%, with differences under 50% off and 85% right in sign). Trends between faces are barely tested. No measured case had a halogen, a precursor or a large ligand, or was on Mo or a compound.", "In all 26 whole reactions that were checked against tabulated enthalpies (of metal halides, carbonyls and RuO₄), all four methods put the way from the gaseous precursor to the film too far uphill, by a mean 1.6 to 1.9 eV a molecule (47% to 57% of the mean size). Their spread doesn't show this error, and how it's shared among the steps is unknown.", "A random 75 early fragments were searched again, about three times as hard and from another seed. In rev-vdW-DF2 that found a state over 0.1 eV lower (3% of a mean formation energy) in 6 of them, by at most 0.8 eV. The larger ones among them had had about 50 to 65 starts on PET-MAD, where later ones have 112."], "first_starts_that_became_something_else_on_PET-MAD": {"MoH((CH3)3CN)2* + Cl*": 37, "Mo((CH3)3CN)2Cl* + H*": 29, "Mo((CH3)3CN)2* + Cl* + H*": 13, "Mo((CH3)3CN)* + (CH3)3CN* + Cl* + H*": 1}, "formation_energy_eV": {"reaction": "Mo(solid) + 8 CH4(g) + 2 NH3(g) + HCl(g) → MoH((CH3)3CN)2Cl* + 10 H2(g)", "rev-vdW-DF2": 0.71, "r²SCAN+rVV10": 0.97, "optB88-vdW": 0.51, "RPBE": 5.36, "range": "4.85 eV, 257% of their mean size (0.46 eV without RPBE)", "signs": "agree"}, "in_rev-vdW-DF2": {"bonded": "Mo to 4 Mo; N to 3 Mo (×2); Cl to 1 Mo; H to 2 Mo", "bonds_to_the_slab_Å": {"Mo1–Mo(s)": [2.37, 2.64, 2.89, 3.0], "N15–Mo(s)": [2.11, 2.18, 2.55], "N29–Mo(s)": [2.06, 2.13, 2.14], "Cl30–Mo(s)": [2.58], "H31–Mo(s)": [2.02, 2.03]}, "own_bonds_Å": {"C2–C6": 1.53, "C6–C7": 1.53, "C6–C11": 1.54, "Mo1–N15": 2.11, "C6–N15": 1.52, "C16–C20": 1.53, "Mo1–C21": 2.63, "C20–C21": 1.54, "Mo1–H22": 2.16, "C20–C25": 1.54, "C20–N29": 1.49, "Mo1–Cl30": 2.65, "Mo1–H31": 1.88}, "bader_charge_e": -2.21, "bader_charges_e": {"Mo1": 0.73, "C2": 0.0, "C6": 0.32, "C7": -0.01, "C11": -0.03, "N15": -1.21, "C16": 0.01, "C20": 0.35, "C21": -0.06, "C25": 0.0, "N29": -1.21, "Cl30": -0.64}, "work_function_eV": {"clean": 4.84, "with_it": 3.84}, "d_band_centre_of_the_bonded_atoms_when_clean_eV": -0.2, "largest_move_of_a_slab_atom_Å": 0.19, "wavenumbers_cm-1": "49 56 70 74 81 99 114 117 137 158 185 192 209 217 227 228 239 265 267 277 290 326 329 341 365 375 376 393 474 489 501 509 537 557 750 763 773 843 875 880 896 904 911 913 953 971 983 987 991 1021 1127 1139 1183 1186 1208 1210 1226 1271 1317 1331 1338 1359 1359 1386 1398 1401 1415 1419 1424 1433 1434 1436 1440 1454 1489 2752 2771 2785 2843 2885 2907 2918 2950 2955 2958 2974 2980 2986 2991 2995 2999 3001 3009", "poses_and_their_eV_above_it_on_the_structures_mesh": [["Mo to 4 Mo; N to 3 Mo (×2); Cl to 1 Mo; H to 2 Mo", 0.0], ["Mo to 4 Mo; N to 3 Mo (×2); Cl to 2 Mo; H to 1 Mo", 0.07], ["Mo to 3 Mo; N to 2 Mo; N to 3 Mo; Cl to 2 Mo; H to 2 Mo", 0.46]], "structure_Å": "Mo1 0.00 0.00 1.94; C2 -3.75 0.56 3.08; H3 -4.57 0.43 2.34; H4 -4.23 0.53 4.07; H5 -3.28 1.54 2.93; C6 -2.73 -0.58 2.95; C7 -3.42 -1.93 3.09; H8 -3.91 -2.01 4.07; H9 -2.70 -2.76 2.98; H10 -4.22 -2.07 2.33; C11 -1.71 -0.44 4.09; H12 -2.23 -0.49 5.06; H13 -1.19 0.54 4.08; H14 -0.97 -1.27 4.08; N15 -2.03 -0.48 1.60; C16 3.58 -2.08 3.46; H17 2.74 -2.72 3.15; H18 4.51 -2.56 3.10; H19 3.62 -2.05 4.56; C20 3.44 -0.67 2.89; C21 2.17 -0.01 3.44; H22 1.35 -0.78 3.43; H23 2.26 0.32 4.48; H24 1.94 0.90 2.84; C25 4.65 0.18 3.31; H26 4.55 1.22 2.94; H27 4.74 0.21 4.41; H28 5.58 -0.24 2.89; N29 3.35 -0.73 1.40; Cl30 -0.13 2.58 2.52; H31 0.41 -1.80 1.63; Mo(s) 1.82 -1.60 0.18; Mo(s) 0.84 1.00 -0.04; Mo(s) -0.95 -1.69 0.14; Mo(s) -1.97 0.97 0.07; Mo(s) -3.69 -1.61 0.03; Mo(s) 4.58 -1.68 0.05; Mo(s) 3.59 0.91 0.07; Mo(s) -0.11 3.52 0.12"}, "notes_on_the_results": {"doubts": ["It has a ligand that touches its Mo only by another atom than the usual N, which is 3.47 Å away."]}, "run_times": ["a search for a fragment's poses with the learned potential PET-MAD (131 atoms): 1,771 s on 16 vCPUs (Intel Xeon).", "relaxations with a learned potential, and not DFT (131 atoms): 34 s on one shared H100.", "rev-vdW-DF2 relaxation of a slab, 4 runs (100 to 131 atoms): 112 to 1,485 s each on 16 vCPUs (AMD EPYC, Intel Xeon).", "rev-vdW-DF2 single point on a slab, with a search for lower electronic states, 4 runs (100 to 131 atoms): 64 to 2,461 s each on 16 vCPUs (AMD EPYC, Intel Xeon).", "r²SCAN+rVV10 single point on a slab, with a search for lower electronic states, 2 runs (100 to 131 atoms): 253 to 328 s each on 16 vCPUs (AMD EPYC).", "optB88-vdW single point on a slab, with a search for lower electronic states, 2 runs (100 to 131 atoms): 78 to 130 s each on 16 vCPUs (AMD EPYC).", "RPBE single point on a slab, with a search for lower electronic states, 2 runs (100 to 131 atoms): 63 to 103 s each on 16 vCPUs (AMD EPYC).", "rev-vdW-DF2 force constants of an adsorbate by finite differences in the DFT code, 6 runs (131 atoms): 1,082 to 3,654 s each on 16 vCPUs (AMD EPYC, Intel Xeon)."]}